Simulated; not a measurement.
{"formula": "Pd8BiSe2", "space_group": "P-1", "property": "electric field gradients and quadrupole couplings", "method": {"name": "r²SCAN", "program": "dft", "known_error": "In our tests on 74 crystals, 83 quadrupole couplings of various elements lay typically 10% from the measured ones, and within 25% four times in five, though small ones can be far off."}, "notes": ["The gradients are for atoms at rest. Vzz is the tensor's principal value of largest size. A coupling is the size of eQVzz/h, for the isotope's tabulated quadrupole moment Q (Stone, IAEA, INDC(NDS)-0833, 2021, and for Bi arXiv:2503.19488). A site's number counts its element's sites in the structure's order. The gradients are calculated with harder PAW data than usual, which can change the gradients at elements other than Bi by about a tenth.", "Spin–orbit coupling is left out, which can move the gradients at and beside Bi. In our tests it moved some heavy elements' by next to nothing, and Bi's in Bi₂Se₃ by over half."], "caution": "Some of these results are doubtful; see the notes after them.", "values": {"sites": {"Pd1": {"Vzz_1e21_V_per_m2": null}, "Pd2": {"Vzz_1e21_V_per_m2": null}, "Pd3": {"Vzz_1e21_V_per_m2": null}, "Pd4": {"Vzz_1e21_V_per_m2": null}, "Bi": {"Vzz_1e21_V_per_m2": -39.5, "asymmetry": 0.23, "Vzz_axis": "at 31° to its shortest bond (to Pd)", "isotope": "209Bi", "quadrupole_coupling_size_MHz": 403, "highest_NQR_line_MHz": 66.9}, "Se": {"Vzz_1e21_V_per_m2": -3.82, "asymmetry": 0.75}}}, "structure": {"cell": {"a": 4.589, "b": 6.68, "c": 7.128, "alpha": 116.18, "beta": 103.29, "gamma": 95.17}, "sites": [["Pd", "2i", 0.0779, 0.5265, 0.2059], ["Pd", "2i", 0.209, 0.9923, 0.3881], ["Pd", "2i", 0.2871, 0.7761, 0.6769], ["Pd", "2i", 0.4541, 0.2556, 0.9311], ["Bi", "1a", 0, 0, 0], ["Se", "2i", 0.3625, 0.3996, 0.6572]], "relaxed_in": "r²SCAN", "starting_structure": "a calculated one from the Alexandria database"}, "ground_state": {"method": "r²SCAN", "program": "dft", "energy_above_hull_meV_per_atom": 56, "magnetic_order": "none"}, "notes_on_the_results": {"notes": ["In 10²¹ V/m², Vzz comes out as +3.45 (asymmetry 0.61) at Pd1, −3.81 (asymmetry 0.45) at Pd2, +4.17 (asymmetry 0.96) at Pd3 and +4.05 (asymmetry 0.57) at Pd4. That isn't given as a value, since it's what is left of large parts that cancel, on which our codes have disagreed.", "By Löwdin's projections, Bi's p orbital along the axis of Vzz holds 1.08 electrons, and the two across it 0.98 each on average. These counts move charge from anions to cations, so they compare only between sites with like neighbours, and to about 0.03 electron. In our tests an imbalance of under 0.2 electron followed the gradient poorly.", "At Se, a coarser mesh of k-points may change the gradient by up to a quarter, or by 0.04 × 10²¹ V/m² where it is small.", "Where the asymmetry is near 1, Vzz's sign and axis say little."]}, "run_times": {"this_property": ["r²SCAN single point with electric field gradients, 2 runs (11 atoms, 800 eV cutoff): 69 s (539 k-points) and 2.8 min (1,008 k-points) on 16 vCPUs (AMD EPYC).", "r²SCAN single point (11 atoms, 539 k-points): 28 s on 16 vCPUs (AMD EPYC).", "Together these used 71 vCPU-minutes."]}}